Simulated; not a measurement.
{"formula": "NbIrAl2", "space_group": "P4/mmm", "property": "electric field gradients and quadrupole couplings", "method": {"name": "r²SCAN", "program": "dft", "known_error": "These runs use's own PAW data, which differ from the ground state's."}, "notes": ["The gradients are for atoms at rest. Vzz is the tensor's principal value of largest size. A coupling is the size of eQVzz/h, for the isotope's tabulated quadrupole moment Q (Stone, IAEA, INDC(NDS)-0833, 2021).", "Spin–orbit coupling is left out, which can move the gradients at and beside Ir. In our tests it moved some heavy elements' by next to nothing, and Bi's in Bi₂Se₃ by over half."], "caution": "Some of these results are doubtful; see the notes after them.", "structure": {"cell": {"a": 2.934, "c": 6.979}, "sites": [["Nb", "1a", 0, 0, 0], ["Ir", "1b", 0, 0, 0.5], ["Al", "2h", 0.5, 0.5, 0.2819]], "relaxed_in": "r²SCAN", "starting_structure": "a calculated one from the Alexandria database"}, "values": {"sites": {"Nb": {"Vzz_1e21_V_per_m2": 6.75, "asymmetry": 0.0, "isotope": "93Nb", "quadrupole_coupling_size_MHz": 52.2, "highest_NQR_line_MHz": 8.71}, "Ir": {"Vzz_1e21_V_per_m2": 10.3, "asymmetry": 0.0, "Vzz_axis": "along c", "isotope": "191Ir", "quadrupole_coupling_size_MHz": 203, "highest_NQR_line_MHz": 101}, "Al": {"Vzz_1e21_V_per_m2": -1.21, "asymmetry": 0.0, "isotope": "27Al", "quadrupole_coupling_size_MHz": 4.3, "highest_NQR_line_MHz": 1.29}}}, "ground_state": {"method": "r²SCAN", "program": "dft", "energy_above_hull_meV_per_atom": 70, "magnetic_order": "none"}, "notes_on_the_results": {"notes": ["By Löwdin's projections in the DFT code, Ir's d orbitals hold 8.19 electrons, and dxy + dx²−y² − (dxz + dyz)/2 − dz² is −0.07, with z along the axis of Vzz. These counts move charge from anions to cations, so they compare only between sites with like neighbours, and to about 0.03 electron. A positive imbalance makes Vzz more positive, but uneven p orbitals, which aren't counted, often outweigh it.", "The gradient at Ir is less sure than the known error says.", "At Nb and Al, a coarser mesh of k-points may change the gradient by up to a quarter, or by 0.04 × 10²¹ V/m² where it is small."]}, "run_times": {"this_property": ["r²SCAN single point with electric field gradients (4 atoms, 15,884 k-points): 60 s on 4 vCPUs (Intel Xeon).", "r²SCAN single point with electric field gradients on a coarser k-mesh as a check (4 atoms, 6,272 k-points): 32 s on 4 vCPUs (Intel Xeon).", "r²SCAN single point (4 atoms, 3,468 k-points): 8 s on 4 vCPUs (AMD EPYC).", "Together these used 6.7 vCPU-minutes."]}}